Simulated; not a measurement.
{"formula": "Tb2TeS2", "space_group": "Immm", "property": "orbital make-up of the electronic states", "method": {"name": "r²SCAN+rVV10, with Löwdin's projections of the states", "program": "our DFT code", "known_error": "In our tests on 61 crystals, our DFT code and VASP agreed within 0.05 eV on a centre and 1 point on a share nine times in ten, but another choice of orbitals often changes a share by 10 to 60% of itself, and typically moves a centre by 0.1 eV, or by 0.3 for an early metal's d and 0.7 for a metal's p."}, "notes": ["Our DFT code projects the states on free atoms' orbitals, made orthogonal by Löwdin's method, and our own script averages over energy, so counts and shares are approximate.", "A shell's centre is the mean energy of the middle 80% of its filled states, over all its element's atoms, and its marks are the means around their 10% and 90% points. Its count includes its share of the bonds, so a formally empty shell has one too.", "Energies are from the valence-band top, and states are counted down to −17 eV. A shell may have gaps between its marks, so its centre is a mean and needn't be a level. Weight in a distant band can pull a mark far out, and the centre too.", "The shares of the highest filled and the lowest empty state are means over any states that are degenerate with them. Those within 0.3 eV can differ, since a flatter band nearby can outweigh that state.", "The rest of the states lies in shells that aren't named, such as most elements' outer s, or in no orbital, as between the atoms. Most metals' empty p shells aren't projected on, so their neighbours' counts and shares take in part of that weight.", "The d shell of Tb is wide enough to take in part of the neighbours' states, so its weight in the filled states can be too high.", "These states are calculated without spin–orbit coupling, which would split Te 5p.", "The remaining notes are on the crystal's structure and ground state.", "Tb is calculated as trivalent, with its 4f electrons held in the core, so their moment and levels are left out. Its PAW file is pslibrary's, regenerated with an added f projector that was set by agreement with VASP.", "The gap in r²SCAN+rVV10 is usually too narrow, but the 4f levels that are left out, above all Pr's and Tb's, can really lie inside a wide gap, and make the real one narrower still.", "With spin–orbit coupling a gap in r²SCAN+rVV10 is usually too narrow, so it needn't be nearer the real one than the gap without.", "The ground state's values with spin–orbit coupling are our DFT code's without it, plus the changes that VASP finds in r²SCAN, since our DFT code can't add it with our PAW files that hold 4f electrons in the core."], "caution": "The crystal's structure or ground state is in some doubt; see the notes after the results.", "structure": {"cell": {"a": 4.193, "b": 5.356, "c": 13.423}, "sites": [["Tb", "4i", 0, 0, 0.1665], ["Te", "2b", 0, 0.5, 0.5], ["S", "4j", 0.5, 0, 0.2976]], "relaxed_in": "r²SCAN+rVV10", "starting_structure": "a calculated one from the Materials Project"}, "values": {"filled_shells": {"Tb 5d": {"electrons_per_atom": 1.8, "centre_eV": null, "lower_mark_eV": null, "upper_mark_eV": -0.9}, "Te 5s": {"electrons_per_atom": 1.7, "centre_eV": -9.77, "lower_mark_eV": -9.9, "upper_mark_eV": -9.6}, "Te 5p": {"electrons_per_atom": 4.7, "centre_eV": -1.17, "lower_mark_eV": -2.7, "upper_mark_eV": -0.3}, "S 3p": {"electrons_per_atom": 4.7, "centre_eV": -2.35, "lower_mark_eV": -3.5, "upper_mark_eV": -1.0}}, "shares_within_0.3_eV_of_the_valence_band_top_percent": {"Te 5p": 75, "S 3p": 14, "Tb 5d": 10, "the rest": 1}, "shares_within_0.3_eV_of_the_conduction_band_bottom_percent": {"Tb 5d": 79, "S 3p": 11, "Te 5p": 1, "Te 5s": 1, "the rest": 8}, "shares_of_the_highest_filled_state_percent": {"Te 5p": 61, "S 3p": 34, "Tb 5d": 4, "the rest": 1}, "shares_of_the_lowest_empty_state_percent": {"Tb 5d": 73, "S 3p": 13, "Te 5s": 2, "the rest": 13}}, "ground_state": {"method": "r²SCAN+rVV10", "program": "our DFT code", "energy_above_hull_meV_per_atom": 27, "magnetic_order_without_4f_moments": "none"}, "notes_on_the_results": {"notes": ["Part of Tb 5d lies far down, among the s bands, which pull its lower mark down to −10.7 eV, and can pull its centre too, which comes out at −3.09 eV, so neither is given as a value.", "The remaining notes are on the crystal's structure and ground state.", "Another structure of this formula, one built by analogy with a form of Nd₂TeS₂, in space group P-3m1, lies 14 meV per atom below the crystal.", "The ground state's band edges weren't searched for again with spin–orbit coupling, so its gap with that may be too wide."]}, "run_times": {"this_property": ["Our DFT code, r²SCAN+rVV10 single point with density of states (5 atoms, 6×6×6 k-mesh, 14×14×14 k-mesh for the density of states): 18 s on 16 vCPUs (Intel Xeon)."]}}